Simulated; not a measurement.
{"formula": "Sc5PTe5", "space_group": "C2/m", "property": "Bader charges", "method": {"name": "r²SCAN+rVV10, with Bader's analysis of the density", "program": "our DFT code", "known_error": "In our tests on over 100 crystals, our DFT code's and VASP's mean charges of an element differed by 0.01 e in the median, and by about 0.3 e at most, in perchlorates, where our DFT code's match a calculation with all the electrons."}, "notes": ["Sites are numbered by element in the order of the structure's list, and are given only where an element's atoms differ by 0.05 e or more.", "A Bader charge is not an oxidation state: in a salt it's usually smaller, and in an alloy it also counts how the atoms share the space.", "Our own script averages the atoms' charges, and gives any maximum of the density on a bond between two like atoms of a non-metal or metalloid to those atoms.", "Electrons between the atoms, as in an electride, count as an atom's unless the density has a maximum there.", "The values leave out spin–orbit coupling."], "values": {"mean_charges_e": {"Sc": 1.63, "P": -1.95, "Te": -1.24}, "charges_of_unlike_sites_e": {"Te1": -1.17, "Te2": -1.27, "Te3": -1.24}, "mean_basin_volumes_Å3": {"Sc": 11.8, "P": 30.7, "Te": 38.5}}, "structure": {"cell": {"a": 12.814, "b": 5.752, "c": 8.087, "beta": 108.7}, "sites": [["Sc", "2a", 0, 0, 0], ["Sc", "4i", 0.3466, 0, 0.1541], ["Sc", "4i", 0.3499, 0, 0.693], ["P", "2b", 0, 0.5, 0], ["Te", "2d", 0, 0.5, 0.5], ["Te", "4i", 0.1639, 0, 0.8237], ["Te", "4i", 0.1729, 0, 0.3354]], "relaxed_in": "r²SCAN+rVV10", "starting_structure": "a calculated one from the Alexandria database"}, "ground_state": {"method": "r²SCAN+rVV10", "program": "our DFT code", "energy_above_hull_meV_per_atom": 57, "magnetic_order": "none"}, "run_times": {"this_property": ["Our DFT code, r²SCAN+rVV10 single point with Bader charges (11 atoms, 288 k-points): 17 s on 16 vCPUs (AMD EPYC)."]}}